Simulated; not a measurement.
{"formula": "La3Rh2", "space_group": "R-3", "property": "magnetic ground state among collinear orders", "method": {"name": "r²SCAN", "program": "dft", "known_error": "On metals with no moment on V to Ni or in an f shell in our tests, it told rightly whether a magnet has a net moment or is an antiferromagnet in 4 of 7, gave moments to 7 of 18 that have no magnetic order, and made weak magnets' moments several times too large. Its competing phases and elements may have used any of our builds. Put on one zero, their energies agreed within 0.13 meV per atom in nine of ten, but about one magnetic run in fifty ended in another state."}, "notes": ["The polarisation is averaged over about 0.1 eV."], "caution": "Some of these results are doubtful; see the notes after them.", "values": {"magnetic_order": "ferromagnetic", "kind_of_order_is_decided_in_this_method": false, "net_moment_μB_per_formula_unit": 0.19, "magnetisation_T": 0.017, "spin_polarisation_at_fermi_level_percent": 11, "list_of_orders": [{"order": "parallel spins", "energy_meV_per_magnetic_atom": 0}, {"order": "no moments", "energy_meV_per_magnetic_atom": 5.1}]}, "structure": {"cell": {"a": 8.961, "c": 17.165}, "sites": [["La", "3a", 0, 0, 0], ["La", "6c", 0, 0, 0.2023], ["La", "18f", 0.0186, 0.2647, 0.593], ["Rh", "18f", 0.0196, 0.6141, 0.5709]], "relaxed_in": "r²SCAN", "starting_structure": "a calculated one from the Materials Project"}, "ground_state": {"method": "r²SCAN", "program": "dft", "energy_above_hull_meV_per_atom": 18}, "notes_on_the_results": {"notes": ["By their coarse meshes of k-points, the list's energies can be several meV off.", "The magnetic order is undecided, since the lowest states are too close to rank with confidence. The values are for one of them. The moment lies between the atoms. DFT often gives a metal weak moments that the real one lacks, so this one's may not be real.", "No state is clearly lower than this one, of those found from seven collinear starts. The list's distances and energies, per magnetic atom, are from rougher runs with fewer k-points, on the structure relaxed from parallel spins. With the two compared states relaxed and with the full k-points, the best other state lies 3.9 meV per magnetic atom higher. Most of the moment lies outside the spheres of the atoms that count as magnetic, so these energies aren't couplings between those atoms' spins. One rougher run, whose opposed spins are slight within the atomic spheres, ended 0.8 meV per magnetic atom below parallel spins, and isn't counted among the other states. The atoms that count as magnetic here are 2/3 of the La."]}}